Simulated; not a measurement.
{"formula": "TiAu4Al", "space_group": "C2/m", "property": "orbital make-up of the electronic states", "method": {"name": "r²SCAN, with Löwdin's projections of the states", "program": "our DFT code", "known_error": "In our tests on 61 crystals, our DFT code and VASP agreed within 0.05 eV on a centre and 1 point on a share nine times in ten, but another choice of orbitals often changes a share by 10 to 60% of itself, and typically moves a centre by 0.1 eV, or by 0.3 for an early metal's d and 0.7 for a metal's p."}, "notes": ["Our DFT code projects the states on free atoms' orbitals, made orthogonal by Löwdin's method, and our own script averages over energy, so counts and shares are approximate.", "A shell's centre is the mean energy of the middle 80% of its filled states, over all its element's atoms, and its marks are the means around their 10% and 90% points. Its count includes its share of the bonds, so a formally empty shell has one too.", "Energies are from the Fermi level, and states are counted down to −12 eV, or −17 for Ti 3d and Al 3p. A shell may have gaps between its marks, so its centre is a mean and needn't be a level. Weight in a distant band can pull a mark far out, and the centre too.", "Densities of states are of both spins, and are converged to about 5%, except beside narrow peaks and in dips. Those at the Fermi level are averaged over about 0.1 eV, so beside a steep edge they take in its tail.", "The rest of the states lies in shells that aren't named, such as most elements' outer s, or in no orbital, as between the atoms. Most metals' empty p shells aren't projected on, so their neighbours' counts and shares take in part of that weight.", "These states are calculated without spin–orbit coupling, which would split Au 5d."], "structure": {"cell": {"a": 9.153, "b": 3.474, "c": 6.713, "beta": 110.87}, "sites": [["Ti", "2a", 0, 0, 0], ["Au", "4i", 0.3343, 0, 0.1683], ["Au", "4i", 0.3427, 0, 0.6664], ["Al", "2c", 0, 0, 0.5]], "relaxed_in": "r²SCAN", "starting_structure": "a calculated one from the Alexandria database"}, "values": {"filled_shells": {"Ti 3d": {"electrons_per_atom": 2.9, "centre_eV": -2.43, "lower_mark_eV": -6.5, "upper_mark_eV": -0.4}, "Au 5d": {"electrons_per_atom": 9.6, "centre_eV": -5.35, "lower_mark_eV": -7.0, "upper_mark_eV": -3.5}, "Al 3p": {"electrons_per_atom": 2.5, "centre_eV": -4.67, "lower_mark_eV": -8.2, "upper_mark_eV": -1.0}}, "states_at_the_fermi_level_per_eV_per_atom": 0.28, "mean_states_per_eV_per_atom_in_ranges_from_the_fermi_level": {"−1.5 to 0 eV": 0.36, "−0.3 to 0 eV": 0.25, "0 to 0.3 eV": 0.4, "0 to 1.5 eV": 0.79}, "shares_at_the_fermi_level_percent": {"Ti 3d": 61, "Au 5d": 11, "Al 3p": 6, "the rest": 21}, "states_at_the_fermi_level_per_eV_per_atom_of_its_element": {"Ti 3d": 1.01, "Au 5d": 0.046, "Al 3p": 0.1}}, "ground_state": {"method": "r²SCAN", "program": "our DFT code", "energy_above_hull_meV_per_atom": 19, "magnetic_order": "none"}, "notes_on_the_results": {"notes": ["Within 1.5 eV of the Fermi level the density of states, per eV and atom and averaged over about 0.1 eV, is highest (1.10) at +0.90 eV. It stays above half of that from +0.33 to +1.48 eV. Within 1.5 eV of the Fermi level it is lowest (0.24) at −0.10 eV.", "The remaining notes are on the crystal's structure and ground state.", "The crystal lies 19 meV per atom above another structure of this formula, one built by analogy with a form of TiTc₄Al, in space group Cmmm."]}, "run_times": {"this_property": ["Our DFT code, r²SCAN single point with density of states (6 atoms, 726 k-points, 4,400-point k-mesh for the density of states): 31 s on 16 vCPUs (AMD EPYC)."]}}